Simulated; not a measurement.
{"material": "NiAl(110) on CaTiO₃(001) (orthorhombic perovskite structure)", "family": "metal films on oxides and halides", "design": {"metal": "NiAl(110)", "substrate": "CaTiO3(001)"}, "interface": "NiAl(110) on CaTiO₃(001) (orthorhombic perovskite structure)", "metal_structure": "caesium chloride", "model": "A clean film on a clean face, at 0 K. It is strained to a common cell with at least six of its atoms to a layer, and never to a smaller one or a multiple of that, even where the two lattices match, so it usually meets the face at many different sites. The work of adhesion is the work to part them, or twice the metal's surface energy if that is less. The contact angle follows from it by the Young–Dupré equation.", "method": "r²SCAN+rVV10 with PAW at 450 eV, in the DFT code. The learned potential PET-MAD searched for the face's reconstruction and the film's placing, and DFT relaxed the lowest that it found, with the ceramic's lower half held and the film's outer layers rigid. There is no dipole correction. Each material's crystal and surface energy, and an insulator's band edges, were calculated once beforehand, and aren't among this design's timed runs.", "check_against_measurements": {"summary": "The work of adhesion was compared with published wetting, mostly read at second hand (Harding 1970, Ogino 1973, Li 1992, Gladkikh 2015, and others). Nearly all is of liquid drops, whose works were divided by 0.78, the median ratio of the liquids' measured tensions to the calculated surface energies. On 46 pairs, changes were 0.73 J/m² off, against 0.84 for predicting none, but changes of substrate alone were no better than predicting none, and Fe, Co and Ni on silica came out about 1 J/m² too low. So the least change is supported only for a change of metal. A single contact angle, fitted to all pairs, does better, at 0.60. Pairs that reacted in the laboratory were left out, though some are allowed here, such as Ti on MgO. The angle was not scored, and the height and the barrier are unchecked. Three pairs that were found later, on Y₂O₃ and BaTiO₃, were missed by 0.4 to 0.6 J/m², and leave those figures nearly as they are. Only 16 of the listed crystals were compared, so the rest are unchecked, as are films of Sb, Bi and compounds.", "properties": {"work of adhesion": {"bar": "missed, with an error in a change of 0.73 J/m² where at most 0.45 was allowed, and 73% of signs right where 80% were needed", "least_change_taken_as_resolved": "0.8 J/m²"}}, "failed": {"a work of adhesion's change between two substrates": "an error in a change of 0.68 J/m², against a bar of 0.45 and 0.60 for predicting no change"}}, "known_limit": "The work to part is the strained film's, while the metal's surface energy is the unstrained one. The contact angle, the cap on the work of adhesion and any interface energy therefore mix the two, and may be biased where the strain changes the film's area by over 5%, as it does in this cell. The size of that bias wasn't calculated.", "warnings": ["A barrier below about 1 eV may be no barrier at all, since r²SCAN's Fermi level stops near its own conduction edge, which lies up to 0.8 eV below HSE06's.", "There is no Hubbard U, and no spin unless the metal is a magnet, so electrons that pass to the oxide's cations are poorly described.", "The film is perfectly ordered, and none of its elements is let gather at a face. Its contact angle is only formal."], "work_of_adhesion_J_per_m2": 1.32, "work_to_part_J_per_m2": 1.32, "work_to_part_before_sides_relax_J_per_m2": 1.82, "work_to_part_by_PET_MAD_J_per_m2": 0.99, "given_back_as_sides_relax_J_per_m2": {"film": 0.23, "ceramic": 0.28}, "contact_angle_degrees": 110, "metal_surface_energy_J_per_m2": 2.0, "ceramic_surface_energy_mean_of_both_faces_J_per_m2": 1.35, "first_layer_above_highest_ceramic_atom_angstrom": 2.41, "first_layer_to_nearest_ceramic_atom": {"Al–O": {"least_angstrom": 1.82, "mean_angstrom": 2.72, "film_atoms": 4, "film_atoms_near_the_least": 2, "near_means_within_angstrom": 0.35}, "Al–Ca": {"least_angstrom": 3.32, "mean_angstrom": 3.57, "film_atoms": 4, "film_atoms_near_the_least": 2, "near_means_within_angstrom": 0.35}, "Al–Ti": {"least_angstrom": 3.28, "mean_angstrom": 3.57, "film_atoms": 4, "film_atoms_near_the_least": 2, "near_means_within_angstrom": 0.35}, "Ni–O": {"least_angstrom": 3.42, "mean_angstrom": 3.48, "film_atoms": 4, "film_atoms_near_the_least": 4, "near_means_within_angstrom": 0.35}, "Ni–Ca": {"least_angstrom": 3.18, "mean_angstrom": 3.83, "film_atoms": 4, "film_atoms_near_the_least": 1, "near_means_within_angstrom": 0.35}, "Ni–Ti": {"least_angstrom": 4.24, "mean_angstrom": 4.65, "film_atoms": 4, "film_atoms_near_the_least": 2, "near_means_within_angstrom": 0.35}}, "in_the_top_angstrom_of_a_cell_of_the_bare_face": "4 O, 2 Ca and 2 Ti", "area_angstrom2": 41.3, "film_principal_strains": [-0.049, -0.0586], "angle_as_laid_between_film_shortest_in_plane_bond_and_face_shortest_repeat_degrees": 54.5, "k_mesh": [5, 4, 1], "electron_barrier_with_HSE06_edges_eV": 0.03, "ceramic_HSE06_gap_on_its_mesh_eV": 3.94, "barrier_range_over_the_middle_atoms_eV": 0.68, "barrier_definition": "The bulk's HSE06 conduction edge, lined up on the electrostatic potential at the slab's middle atoms, less the slab's r²SCAN+rVV10 Fermi level. The range is the span of those atoms' line-ups. That span is between single sites of a thin, relaxed slab, and isn't the mean's error. In 173 test designs the innermost atoms alone moved the mean by at most about 0.25 eV.", "bulk_HSE06_and_r2SCAN_edges_seconds_on_16_CPUs": 83, "crystals": ["CaTiO₃ is indexed in Pnma, with a = 5.435 Å, b = 7.608 Å, c = 5.350 Å, as DFT relaxed it. It started from the Crystallography Open Database's entry 1567488, which PET-MAD relaxed first.", "NiAl is indexed in Pm-3m, with a = 2.857 Å, as DFT relaxed it. It started from the Crystallography Open Database's entry 9008802, which PET-MAD relaxed first."], "structure_relaxed_by_PET_MAD": {"cell_angstrom": [[5.435, 0.0, 0.0], [0.0, 7.608, 0.0], [0.0, 0.0, 29.752]], "elements": ["O", "O", "O", "Ca", "Ti", "Ti", "Ca", "O", "O", "O", "O", "O", "O", "Ca", "Ti", "Ti", "Ca", "O", "O", "O", "O", "O", "O", "Ca", "Ti", "Ti", "Ca", "O", "O", "O", "O", "O", "O", "Ca", "Ti", "Ti", "Ca", "O", "O", "O", "Al", "Al", "Al", "Al", "Ni", "Ni", "Ni", "Ni", "Al", "Al", "Al", "Al", "Ni", "Ni", "Ni", "Ni", "Al", "Al", "Al", "Al", "Ni", "Ni", "Ni", "Ni", "Al", "Al", "Al", "Al", "Ni", "Ni", "Ni", "Ni"], "positions_angstrom": [[4.517, 3.744, 5.5], [4.517, 0.058, 5.5], [2.549, 5.705, 5.98], [0.227, 1.901, 6.401], [3.031, 7.555, 6.432], [3.031, 3.855, 6.432], [0.188, 5.705, 6.199], [2.591, 1.901, 6.447], [1.121, 3.99, 7.495], [1.121, 7.42, 7.495], [3.794, 4.058, 8.058], [3.794, 7.352, 8.058], [5.297, 1.902, 8.684], [2.568, 5.705, 9.132], [0.14, 0.014, 9.054], [0.14, 3.789, 9.054], [2.972, 1.901, 9.134], [0.127, 5.705, 9.452], [1.579, 3.496, 10.22], [1.579, 0.308, 10.22], [4.285, 3.526, 10.753], [4.284, 0.277, 10.753], [2.808, 5.707, 11.472], [0.257, 1.9, 11.715], [2.816, 0.012, 11.856], [2.818, 3.781, 11.858], [5.266, 5.703, 11.696], [2.561, 1.903, 12.246], [0.983, 4.023, 12.797], [0.98, 7.388, 12.795], [3.7, 4.001, 13.522], [3.698, 7.412, 13.524], [5.245, 1.903, 14.271], [2.865, 5.708, 14.994], [0.114, 7.555, 14.332], [0.116, 3.853, 14.332], [2.874, 1.904, 14.618], [5.275, 5.707, 14.759], [1.584, 3.719, 15.487], [1.581, 0.086, 15.487], [1.512, 3.775, 17.304], [1.512, 7.648, 17.303], [4.223, 3.812, 18.005], [4.224, 7.611, 18.005], [2.802, 5.712, 18.146], [2.819, 1.908, 18.186], [0.219, 5.711, 18.168], [0.203, 1.907, 18.195], [1.504, 5.705, 20.154], [1.506, 1.902, 20.165], [4.222, 5.707, 20.133], [4.221, 1.902, 20.154], [2.86, 3.807, 20.164], [2.859, 7.606, 20.162], [0.148, 3.804, 20.171], [0.149, 7.608, 20.17], [1.504, 3.802, 22.232], [1.504, 7.606, 22.232], [4.221, 3.802, 22.232], [4.221, 7.606, 22.232], [2.863, 5.704, 22.232], [2.863, 1.9, 22.232], [0.145, 5.704, 22.232], [0.145, 1.9, 22.232], [1.504, 5.704, 24.252], [1.504, 1.9, 24.252], [4.221, 5.704, 24.252], [4.221, 1.9, 24.252], [2.863, 3.802, 24.252], [2.863, 7.606, 24.252], [0.145, 3.802, 24.252], [0.145, 7.606, 24.252]]}, "structure_relaxed_by_DFT": {"cell_angstrom": [[5.435, 0.0, 0.0], [0.0, 7.608, 0.0], [0.0, 0.0, 29.752]], "elements": ["O", "O", "O", "Ca", "Ti", "Ti", "Ca", "O", "O", "O", "O", "O", "O", "Ca", "Ti", "Ti", "Ca", "O", "O", "O", "O", "O", "O", "Ca", "Ti", "Ti", "Ca", "O", "O", "O", "O", "O", "O", "Ca", "Ti", "Ti", "Ca", "O", "O", "O", "Al", "Al", "Al", "Al", "Ni", "Ni", "Ni", "Ni", "Al", "Al", "Al", "Al", "Ni", "Ni", "Ni", "Ni", "Al", "Al", "Al", "Al", "Ni", "Ni", "Ni", "Ni", "Al", "Al", "Al", "Al", "Ni", "Ni", "Ni", "Ni"], "positions_angstrom": [[4.517, 3.744, 5.5], [4.517, 0.058, 5.5], [2.549, 5.705, 5.98], [0.227, 1.901, 6.401], [3.031, 7.555, 6.432], [3.031, 3.855, 6.432], [0.188, 5.705, 6.199], [2.591, 1.901, 6.447], [1.121, 3.99, 7.495], [1.121, 7.42, 7.495], [3.794, 4.058, 8.058], [3.794, 7.352, 8.058], [5.297, 1.902, 8.684], [2.568, 5.705, 9.132], [0.14, 0.014, 9.054], [0.14, 3.789, 9.054], [2.972, 1.901, 9.134], [0.127, 5.705, 9.452], [1.579, 3.496, 10.22], [1.579, 0.308, 10.22], [4.289, 3.523, 10.732], [4.289, 0.279, 10.733], [2.818, 5.705, 11.464], [0.251, 1.902, 11.728], [2.81, 0.021, 11.849], [2.81, 3.788, 11.847], [5.246, 5.706, 11.706], [2.571, 1.901, 12.234], [0.989, 4.027, 12.785], [0.989, 7.383, 12.785], [3.706, 3.998, 13.518], [3.706, 7.412, 13.518], [5.263, 1.901, 14.234], [2.848, 5.705, 14.943], [0.118, 7.559, 14.325], [0.118, 3.852, 14.325], [2.874, 1.902, 14.592], [5.279, 5.705, 14.738], [1.597, 3.715, 15.47], [1.597, 0.088, 15.471], [1.521, 3.767, 17.29], [1.521, 7.645, 17.29], [4.226, 3.811, 17.95], [4.226, 7.601, 17.95], [2.792, 5.706, 18.119], [2.821, 1.902, 18.156], [0.232, 5.706, 18.132], [0.201, 1.902, 18.154], [1.508, 5.706, 20.116], [1.509, 1.902, 20.116], [4.227, 5.706, 20.08], [4.226, 1.902, 20.107], [2.863, 3.806, 20.108], [2.863, 7.606, 20.108], [0.155, 3.805, 20.112], [0.155, 7.608, 20.112], [1.508, 3.804, 22.185], [1.508, 7.608, 22.185], [4.225, 3.804, 22.185], [4.225, 7.608, 22.185], [2.867, 5.706, 22.185], [2.867, 1.902, 22.185], [0.149, 5.706, 22.185], [0.149, 1.902, 22.185], [1.508, 5.706, 24.206], [1.508, 1.902, 24.206], [4.225, 5.706, 24.206], [4.225, 1.902, 24.206], [2.867, 3.804, 24.206], [2.867, 7.608, 24.206], [0.149, 3.804, 24.206], [0.149, 7.608, 24.206]]}, "run_times": ["search of a film's placings with PET-MAD (72 atoms): 91 s on 16 vCPUs (AMD EPYC).", "r²SCAN+rVV10 relaxation of a slab, 5 runs (32 to 72 atoms): 48 to 173 s each on 16 vCPUs (AMD EPYC).", "r²SCAN+rVV10 levels of a slab (72 atoms): 67 s on 16 vCPUs (AMD EPYC)."]}